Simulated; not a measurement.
{"formula": "ScZr4N4", "space_group": "I4/m", "property": "optical response and colour of a metal", "method": {"name": "r²SCAN", "program": "dft", "known_error": "In our tests on 21 metals, its reflectance near 633 nm missed the measured one by 4 percentage points in the median, but by 19 to 28 in copper, TiN and AuAl₂, and in an earlier test by 38 in VN."}, "notes": ["The spectrum is that of independent particles, without local fields or spin–orbit coupling. The free electrons' damping isn't calculated, but taken as 0.1 eV. The transitions between bands are smeared by 0.1 eV, and their lifetimes, which would smooth peaks and dips, are left out.", "A reflectance is a flat surface's at normal incidence, and the colour is that of its mirror reflection in daylight. They and ε are means over polarisations. The film is free-standing and has that mean ε, and the sunlight is AM1.5G. The sphere is far smaller than the wavelength, and a value for a range is a mean over photon energy.", "The lowest plasmon is taken as the first energy at which ε₁ rises through zero with an ε₂ under 2, or under 5 if that zero is sharp. The strongest peak of energy loss can lie far higher. Over 8 eV ε₁ often grazes zero, so the plasmon can be many eV wide, and another zero could have counted. Its energy hasn't been tested against measurement."], "values": {"unscreened_plasma_energy_of_free_electrons_eV": 4.15, "least_unscreened_plasma_energy_over_polarisations_eV": 3.74, "polarisation_of_plasmon_and_onset": "along c", "lowest_plasmon_eV": 14.97, "interband_onset_eV": null, "reflectance_percent": {"450 nm": 54, "550 nm": 67, "633 nm": 65, "650 nm": 65}, "permittivity_at_633_nm": {"ε1": -11, "ε2": 22}, "interband_ε2": {"0.5 eV": 63, "0.75 eV": 45, "1 eV": 38, "1.25 eV": 27, "1.5 eV": 25, "2 eV": 20, "3 eV": 6.2, "5 eV": 5.0}, "plasmonic_quality_−ε1/ε2_at_633_nm": 0.49, "colour_CIELAB": {"L*": 85, "a*": -4, "b*": 10, "C*": 10}, "sunlight_absorbed_by_an_opaque_piece_percent": 37, "daylight_through_a_10_nm_film_percent": 28, "width_of_hyperbolic_range_eV": 0.0, "absorption_of_a_small_sphere_in_water_um2_per_um3": {"400 to 700 nm": 26, "700 to 1350 nm": 5.2}, "mean_interband_ε2_from_800_to_2500_nm": 37}, "structure": {"cell": {"a": 7.266, "c": 4.57}, "sites": [["Sc", "2a", 0, 0, 0], ["Zr", "8h", 0.1879, 0.3891, 0], ["N", "8h", 0.0992, 0.7013, 0]], "relaxed_in": "r²SCAN", "starting_structure": "a calculated one from the Alexandria database"}, "ground_state": {"method": "r²SCAN", "program": "dft", "energy_above_hull_meV_per_atom": 45, "magnetic_order": "none"}, "notes_on_the_results": {"notes": ["The free electrons' plasma energy is 4.15 eV (3.7 across c and 4.9 along c). The plasmon is given for light polarised along c, where the crystal conducts best. That polarisation's ε₁ first rises through zero at 3.78 eV, but with an ε₂ of 3.7 that is too damped to count as a plasmon. With such a loss a zero counts only if its width is under a fifth of its energy, and this one's width is 1.21 eV. The lowest zero that is sharp, or has little loss, is the plasmon at 14.97 eV.", "For light polarised along c, the ε₂ of the transitions between bands is already over 1 at 0.3 eV, the lowest energy that is looked at, so no onset is given. A clear window, in which it stays under 1 just above the plasmon, is looked for only where the plasmon lies under 5 eV.", "At 633 nm, depending on the polarisation, it reflects 68% across c and 61% along c, a contrast of 7 points.", "Between 0.5 and 5 eV, a small sphere of it in water absorbs with its most prominent peak at 3.71 eV, where its cross-section for each volume is 61 μm² per μm³ and ε is −0.66 + 4.7i for the polarisation that absorbs most. The sphere's plasmon needs ε₁ near −3.5 and a small ε₂.", "From 3.79 eV to 3.89 eV, ε₁ is negative for one polarisation and positive for another. But to count as hyperbolic it has to be larger in size than ε₂ in both, and no such range is 0.05 eV wide. Within that stretch it comes nearest at 3.82 eV, where ε is −0.28 + 4.4i across c and 0.23 + 3.6i along c."]}, "run_times": {"this_property": ["r²SCAN single point with independent-particle optics (9 atoms, 500 k-points, 64 empty bands): 20 min on 4 vCPUs (AMD EPYC)."]}}